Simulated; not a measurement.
{"material": "amorphous Zn₀.₆Ti₀.₄O₁.₄ on Si", "family": "amorphous insulators on silicon, germanium and other cubic channels", "design": {"channel": "Si", "host": "Zn", "guest": "Ti", "share": 0.4, "nitrogen": 0}, "what": "one periodic stack of amorphous Zn₀.₆Ti₀.₄O₁.₄ and Si(001), with two interfaces", "formula": "Ti22Zn33O93Si88", "method": "A stack is periodic, with two abrupt interfaces on Si(001), and has no native oxide, interlayer, hydrogen or fixed charge. The insulator has just enough extra anions to take the electrons of the faces' cut bonds. The insulator was melted and quenched between the faces by the learned potential PET-MAD, with every mass set to 25 u, under restraints that keep the channel whole, its back bonds free of anions, the anions apart and the film unpolarised. Then r²SCAN relaxed it for up to about eight steps at one k-point, with the channel's inner planes held, and lined up the two sides by the potentials at their atoms. The insulator's edges are medians over 6 cells of the glass alone, which PET-MAD quenched and r²SCAN relaxed. They are from PBE0 with 1/ε∞ of exact exchange, in one snapshot of PET-MAD's zero-point and 300 K vibrations. The channel's edges are HSE06's at r²SCAN's lattice, with the valence edge raised as spin–orbit coupling raises r²SCAN's. The code is our DFT code, but for the channel's lattice and spin–orbit shift and the glass's ε∞, which are VASP's.", "check_against_measurements": {"summary": "This method failed its check, against internal photoemission from one group on 12 channels and photoemission from seven groups on silicon. Between channels, a change in the insulator's conduction edge over the channel's valence edge was 0.68 eV off (root mean square), where 0.5 was allowed and predicting no change gives 0.70. A change of insulator was 0.69 eV off for electrons, against 0.64, and 0.87 for holes, against 0.92. Without silica, both were about twice as far off as predicting no change. Against internal photoemission, the conduction edges of insulators other than silica lay 0.5 eV too low on silicon, on average, and 0.5 eV too high on germanium. Barriers for holes were 0.7 eV too high on average, and Al₂O₃'s and HfO₂'s on silicon 0.9 to 2.3 eV too high. Nine of the alloy channels weren't compared, SiGe among them. The channel's gap, which the barrier for electrons subtracts, is unchecked, as are the density, the permittivity and the bonds.", "properties": {}}, "caveats": ["The potential feels no long-range field, and it sets where the ions near the interface end up, and so the interface's dipole. Melting eight pairs again in r²SCAN moved their mean barriers by up to 0.7 eV, and the standard errors leave that out.", "A stack has a gap if r²SCAN gives it over 0.3 eV at its one k-point. The others are averaged in, and the mean is unsound if they are the majority.", "By our own rule, a cell is partly crystallised if its cations' strongest Bragg peak is over half a perfect crystal's. Glassy ones have 0.15 to 0.4 of it, and some lie between.", "The hybrid's gaps of these glasses can miss those of real films by about 2 eV either way. Silica's is 9.9 eV against a measured 8.9 (Afanas'ev and Stesmans, 2000)."], "this_stack": {"electron_barrier_ev": 0.497, "hole_barrier_ev": 3.186, "r2scan_gap_at_one_k_point_ev": 0.692}, "mean_of_all_stacks": {"electron_barrier_ev": 0.514, "hole_barrier_ev": 3.17, "percent_with_a_gap": 100.0}, "partly_crystallised": false, "strongest_bragg_peak_of_the_cations": 0.225, "mean_atom_of_the_channel_faces": {"bonds_to_insulator_anions": 2.0, "bonds_to_insulator_cations": 0.0, "bonds_along_the_face": 0.0, "share_with_under_four_bonds": 0.0}, "largest_force_left_ev_angstrom": 0.078, "quench_ps": 15.9, "structure_from_learned_potential": {"lattice_angstrom": [[10.88, 0.0, 0.0], [0.0, 10.88, 0.0], [0.0, 0.0, 31.577]], "sites_fractional": [["Si", 0.0244, 0.0308, 0.4359], ["Si", 0.2359, 0.2339, 0.426], ["Si", 0.962, 0.479, 0.4293], ["Si", 0.2696, 0.7927, 0.4275], ["Si", 0.4781, 0.0001, 0.4312], ["Si", 0.7539, 0.2739, 0.4297], ["Si", 0.5308, 0.5243, 0.4339], ["Si", 0.7357, 0.7381, 0.4335], ["Si", 0.1195, 0.3796, 0.3891], ["Si", 0.3742, 0.1284, 0.3832], ["Si", 0.1186, 0.8873, 0.3871], ["Si", 0.3755, 0.6284, 0.3927], ["Si", 0.6219, 0.3835, 0.3855], ["Si", 0.8719, 0.1265, 0.392], ["Si", 0.6261, 0.8821, 0.3916], ["Si", 0.8694, 0.6301, 0.3869], ["Si", 0.9975, 0.2492, 0.3459], ["Si", 0.249, 0.0007, 0.3426], ["Si", 0.0005, 0.7517, 0.3453], ["Si", 0.2516, 0.5028, 0.3472], ["Si", 0.5014, 0.254, 0.3434], ["Si", 0.7521, 0.0004, 0.3468], ["Si", 0.5013, 0.7528, 0.347], ["Si", 0.7507, 0.5034, 0.343], ["Si", 0.125, 0.125, 0.3015], ["Si", 0.375, 0.375, 0.3015], ["Si", 0.125, 0.625, 0.3015], ["Si", 0.375, 0.875, 0.3015], ["Si", 0.625, 0.125, 0.3015], ["Si", 0.875, 0.375, 0.3015], ["Si", 0.625, 0.625, 0.3015], ["Si", 0.875, 0.875, 0.3015], ["Si", 0.0, 0.0, 0.2584], ["Si", 0.25, 0.25, 0.2584], ["Si", 0.0, 0.5, 0.2584], ["Si", 0.25, 0.75, 0.2584], ["Si", 0.5, 0.0, 0.2584], ["Si", 0.75, 0.25, 0.2584], ["Si", 0.5, 0.5, 0.2584], ["Si", 0.75, 0.75, 0.2584], ["Si", 0.125, 0.375, 0.2153], ["Si", 0.375, 0.125, 0.2153], ["Si", 0.125, 0.875, 0.2153], ["Si", 0.375, 0.625, 0.2153], ["Si", 0.625, 0.375, 0.2153], ["Si", 0.875, 0.125, 0.2153], ["Si", 0.625, 0.875, 0.2153], ["Si", 0.875, 0.625, 0.2153], ["Si", 0.0, 0.25, 0.1723], ["Si", 0.25, 0.0, 0.1723], ["Si", 0.0, 0.75, 0.1723], ["Si", 0.25, 0.5, 0.1723], ["Si", 0.5, 0.25, 0.1723], ["Si", 0.75, 0.0, 0.1723], ["Si", 0.5, 0.75, 0.1723], ["Si", 0.75, 0.5, 0.1723], ["Si", 0.125, 0.125, 0.1292], ["Si", 0.375, 0.375, 0.1292], ["Si", 0.125, 0.625, 0.1292], ["Si", 0.375, 0.875, 0.1292], ["Si", 0.625, 0.125, 0.1292], ["Si", 0.875, 0.375, 0.1292], ["Si", 0.625, 0.625, 0.1292], ["Si", 0.875, 0.875, 0.1292], ["Si", 0.0022, 0.9996, 0.0843], ["Si", 0.2495, 0.2514, 0.0831], ["Si", 0.0023, 0.4939, 0.0856], ["Si", 0.2501, 0.7518, 0.0856], ["Si", 0.5046, 0.9969, 0.0861], ["Si", 0.7512, 0.2472, 0.0864], ["Si", 0.4996, 0.4981, 0.0849], ["Si", 0.7532, 0.7465, 0.0852], ["Si", 0.1265, 0.3786, 0.0373], ["Si", 0.3776, 0.1184, 0.0429], ["Si", 0.1231, 0.8714, 0.0401], ["Si", 0.3782, 0.6286, 0.0423], ["Si", 0.6209, 0.364, 0.043], ["Si", 0.8807, 0.1307, 0.0415], ["Si", 0.635, 0.8759, 0.0418], ["Si", 0.8669, 0.6078, 0.0432], ["Si", 0.9732, 0.2773, 0.9949], ["Si", 0.2773, 0.9758, 0.9991], ["Si", 0.0065, 0.7185, 0.0031], ["Si", 0.2313, 0.536, 0.9967], ["Si", 0.5222, 0.2159, 0.9991], ["Si", 0.7421, 0.0215, 0.9986], ["Si", 0.4919, 0.7704, 0.9999], ["Si", 0.7506, 0.4688, 0.9967], ["O", 0.8141, 0.4815, 0.7626], ["Zn", 0.9025, 0.4779, 0.5273], ["Ti", 0.4672, 0.5203, 0.7474], ["Zn", 0.016, 0.9796, 0.6575], ["Ti", 0.5344, 0.7983, 0.5676], ["O", 0.0362, 0.7858, 0.5344], ["O", 0.8591, 0.0594, 0.646], ["Ti", 0.731, 0.0358, 0.598], ["O", 0.6232, 0.0972, 0.6431], ["Ti", 0.3217, 0.0122, 0.809], ["O", 0.0455, 0.7421, 0.7904], ["O", 0.2294, 0.6772, 0.699], ["Zn", 0.0396, 0.678, 0.5816], ["Zn", 0.0974, 0.6589, 0.4959], ["O", 0.9316, 0.007, 0.7692], ["O", 0.1196, 0.6317, 0.9842], ["O", 0.2696, 0.4125, 0.8277], ["O", 0.1701, 0.193, 0.7798], ["Ti", 0.5185, 0.791, 0.7761], ["O", 0.0776, 0.4981, 0.7836], ["Ti", 0.1344, 0.4191, 0.6047], ["O", 0.0305, 0.3078, 0.8498], ["Zn", 0.2396, 0.5878, 0.8045], ["O", 0.7293, 0.5623, 0.6389], ["Ti", 0.1288, 0.345, 0.8085], ["O", 0.3026, 0.5139, 0.9517], ["O", 0.9398, 0.2727, 0.7584], ["O", 0.6112, 0.6486, 0.76], ["O", 0.1771, 0.923, 0.8357], ["O", 0.6991, 0.2145, 0.8001], ["Zn", 0.3017, 0.8437, 0.709], ["Zn", 0.4484, 0.0655, 0.6502], ["Zn", 0.9564, 0.263, 0.8994], ["O", 0.8641, 0.3771, 0.9816], ["O", 0.0774, 0.1279, 0.6968], ["O", 0.3396, 0.433, 0.7322], ["O", 0.1851, 0.6575, 0.8589], ["O", 0.6742, 0.2399, 0.4713], ["Ti", 0.7646, 0.8076, 0.8396], ["O", 0.0304, 0.5031, 0.5664], ["Ti", 0.6076, 0.565, 0.5291], ["O", 0.6058, 0.3124, 0.7224], ["O", 0.2167, 0.7873, 0.4763], ["O", 0.8654, 0.3695, 0.4425], ["Zn", 0.6579, 0.2707, 0.6627], ["O", 0.3211, 0.076, 0.8673], ["O", 0.3189, 0.2925, 0.4642], ["Ti", 0.5366, 0.1705, 0.7454], ["Zn", 0.8866, 0.499, 0.6679], ["O", 0.4277, 0.1294, 0.7887], ["Zn", 0.4663, 0.4357, 0.9404], ["O", 0.9241, 0.703, 0.6282], ["O", 0.3861, 0.6486, 0.777], ["Zn", 0.19, 0.1485, 0.5865], ["Zn", 0.3453, 0.7023, 0.5156], ["Ti", 0.9527, 0.6027, 0.7694], ["O", 0.7664, 0.1546, 0.5646], ["O", 0.5435, 0.3666, 0.6298], ["O", 0.235, 0.9615, 0.7518], ["O", 0.4965, 0.2491, 0.5436], ["O", 0.6431, 0.6212, 0.4462], ["Zn", 0.7578, 0.0385, 0.7897], ["O", 0.4208, 0.8832, 0.8126], ["O", 0.0718, 0.2676, 0.6138], ["Zn", 0.2968, 0.516, 0.6806], ["O", 0.6493, 0.7493, 0.8743], ["O", 0.4657, 0.5429, 0.8901], ["Ti", 0.4044, 0.3231, 0.5916], ["O", 0.0501, 0.8469, 0.6946], ["O", 0.7973, 0.7929, 0.4745], ["Ti", 0.6815, 0.3015, 0.8489], ["O", 0.0706, 0.5105, 0.651], ["Zn", 0.2539, 0.1272, 0.7229], ["Zn", 0.9519, 0.2196, 0.6559], ["Zn", 0.4925, 0.2578, 0.479], ["O", 0.4854, 0.0686, 0.4767], ["Ti", 0.0856, 0.7885, 0.8494], ["Ti", 0.7685, 0.7395, 0.6169], ["Zn", 0.7773, 0.3149, 0.7416], ["O", 0.1648, 0.7442, 0.6202], ["O", 0.7992, 0.9875, 0.9494], ["O", 0.6686, 0.8678, 0.794], ["Ti", 0.2483, 0.8853, 0.6052], ["O", 0.564, 0.0241, 0.9033], ["O", 0.2657, 0.0171, 0.5483], ["Zn", 0.6254, 0.6116, 0.9124], ["O", 0.9547, 0.6214, 0.7129], ["Ti", 0.5669, 0.5364, 0.6316], ["Zn", 0.4414, 0.161, 0.9013], ["Zn", 0.8768, 0.8617, 0.5214], ["Zn", 0.3133, 0.6378, 0.9031], ["O", 0.6606, 0.4959, 0.9561], ["Ti", 0.7242, 0.0604, 0.902], ["O", 0.3003, 0.4433, 0.6256], ["O", 0.4793, 0.8445, 0.7241], ["O", 0.3846, 0.8844, 0.4353], ["O", 0.1368, 0.1316, 0.4436], ["O", 0.9096, 0.761, 0.9684], ["Zn", 0.4369, 0.4259, 0.8444], ["O", 0.5463, 0.4456, 0.794], ["O", 0.5686, 0.9642, 0.5697], ["O", 0.7225, 0.8306, 0.6644], ["O", 0.9958, 0.98, 0.4832], ["O", 0.5513, 0.7229, 0.6205], ["O", 0.635, 0.1221, 0.9836], ["Zn", 0.681, 0.2762, 0.534], ["O", 0.6974, 0.6812, 0.5612], ["O", 0.9176, 0.7939, 0.8667], ["Ti", 0.701, 0.5427, 0.7971], ["O", 0.2505, 0.0295, 0.9517], ["O", 0.8043, 0.8863, 0.5799], ["Zn", 0.5691, 0.7514, 0.6833], ["O", 0.5093, 0.5149, 0.571], ["O", 0.3607, 0.1785, 0.6132], ["O", 0.989, 0.5354, 0.4763], ["O", 0.1169, 0.9927, 0.6088], ["O", 0.0996, 0.8675, 0.9076], ["O", 0.7772, 0.2206, 0.891], ["O", 0.4621, 0.2644, 0.9541], ["O", 0.7789, 0.9854, 0.8556], ["O", 0.6613, 0.0614, 0.7354], ["Zn", 0.52, 0.8517, 0.9065], ["O", 0.3479, 0.8193, 0.9017], ["Zn", 0.7323, 0.9968, 0.6862], ["Ti", 0.2439, 0.9478, 0.8999], ["O", 0.4999, 0.5743, 0.6855], ["O", 0.2393, 0.5706, 0.5147], ["Zn", 0.9298, 0.8676, 0.9244], ["O", 0.549, 0.7367, 0.9538], ["O", 0.5194, 0.7169, 0.5142], ["O", 0.7245, 0.4631, 0.8498], ["O", 0.3839, 0.872, 0.9908], ["O", 0.8171, 0.6711, 0.806], ["Zn", 0.1439, 0.93, 0.515], ["Ti", 0.0813, 0.6919, 0.6731], ["O", 0.7358, 0.4463, 0.5283], ["O", 0.3391, 0.9217, 0.6516], ["O", 0.8271, 0.3307, 0.675], ["O", 0.4184, 0.142, 0.7049], ["Ti", 0.0236, 0.1409, 0.7531], ["O", 0.3643, 0.8058, 0.5676], ["O", 0.5272, 0.2862, 0.8687], ["Zn", 0.2845, 0.4123, 0.5063], ["Zn", 0.0643, 0.8859, 0.7554], ["Zn", 0.4396, 0.0637, 0.5386], ["O", 0.0177, 0.2176, 0.951], ["O", 0.5023, 0.4659, 0.481], ["O", 0.2511, 0.3304, 0.5596]]}, "structure_after_r2scan": {"lattice_angstrom": [[10.88, 0.0, 0.0], [0.0, 10.88, 0.0], [0.0, 0.0, 31.577]], "sites_fractional": [["Si", 0.0279, 0.031, 0.436], ["Si", 0.2369, 0.2335, 0.4266], ["Si", 0.9651, 0.4764, 0.4288], ["Si", 0.2731, 0.7905, 0.4275], ["Si", 0.4798, 0.9965, 0.4307], ["Si", 0.7561, 0.2751, 0.4295], ["Si", 0.5294, 0.525, 0.4345], ["Si", 0.7359, 0.7351, 0.4342], ["Si", 0.1213, 0.3781, 0.389], ["Si", 0.3747, 0.1272, 0.384], ["Si", 0.1207, 0.8863, 0.3879], ["Si", 0.3761, 0.6275, 0.3926], ["Si", 0.6216, 0.3835, 0.3863], ["Si", 0.8732, 0.1259, 0.3928], ["Si", 0.6278, 0.8801, 0.3921], ["Si", 0.8706, 0.6291, 0.3879], ["Si", 0.9977, 0.2484, 0.3459], ["Si", 0.2493, 0.0003, 0.3427], ["Si", 0.0007, 0.7515, 0.3455], ["Si", 0.2518, 0.5023, 0.3467], ["Si", 0.5013, 0.2535, 0.3437], ["Si", 0.7526, 0.0, 0.3468], ["Si", 0.5022, 0.7531, 0.3469], ["Si", 0.7507, 0.5036, 0.3433], ["Si", 0.125, 0.125, 0.3015], ["Si", 0.375, 0.375, 0.3015], ["Si", 0.125, 0.625, 0.3015], ["Si", 0.375, 0.875, 0.3015], ["Si", 0.625, 0.125, 0.3015], ["Si", 0.875, 0.375, 0.3015], ["Si", 0.625, 0.625, 0.3015], ["Si", 0.875, 0.875, 0.3015], ["Si", 0.0, 0.0, 0.2584], ["Si", 0.25, 0.25, 0.2584], ["Si", 0.0, 0.5, 0.2584], ["Si", 0.25, 0.75, 0.2584], ["Si", 0.5, 0.0, 0.2584], ["Si", 0.75, 0.25, 0.2584], ["Si", 0.5, 0.5, 0.2584], ["Si", 0.75, 0.75, 0.2584], ["Si", 0.125, 0.375, 0.2153], ["Si", 0.375, 0.125, 0.2153], ["Si", 0.125, 0.875, 0.2153], ["Si", 0.375, 0.625, 0.2153], ["Si", 0.625, 0.375, 0.2153], ["Si", 0.875, 0.125, 0.2153], ["Si", 0.625, 0.875, 0.2153], ["Si", 0.875, 0.625, 0.2153], ["Si", 0.0, 0.25, 0.1723], ["Si", 0.25, 0.0, 0.1723], ["Si", 0.0, 0.75, 0.1723], ["Si", 0.25, 0.5, 0.1723], ["Si", 0.5, 0.25, 0.1723], ["Si", 0.75, 0.0, 0.1723], ["Si", 0.5, 0.75, 0.1723], ["Si", 0.75, 0.5, 0.1723], ["Si", 0.125, 0.125, 0.1292], ["Si", 0.375, 0.375, 0.1292], ["Si", 0.125, 0.625, 0.1292], ["Si", 0.375, 0.875, 0.1292], ["Si", 0.625, 0.125, 0.1292], ["Si", 0.875, 0.375, 0.1292], ["Si", 0.625, 0.625, 0.1292], ["Si", 0.875, 0.875, 0.1292], ["Si", 0.0027, 0.999, 0.0848], ["Si", 0.2501, 0.251, 0.0834], ["Si", 0.0018, 0.4941, 0.0859], ["Si", 0.2497, 0.7524, 0.0858], ["Si", 0.5042, 0.9973, 0.0858], ["Si", 0.7502, 0.2469, 0.0866], ["Si", 0.4997, 0.4975, 0.0853], ["Si", 0.7534, 0.746, 0.0856], ["Si", 0.1272, 0.3782, 0.0379], ["Si", 0.3757, 0.1183, 0.042], ["Si", 0.1224, 0.872, 0.0401], ["Si", 0.3773, 0.6271, 0.0432], ["Si", 0.6194, 0.3636, 0.043], ["Si", 0.8799, 0.1287, 0.0424], ["Si", 0.6347, 0.8741, 0.0417], ["Si", 0.8655, 0.6072, 0.0436], ["Si", 0.9737, 0.2752, 0.9974], ["Si", 0.2766, 0.9739, 0.9986], ["Si", 0.0063, 0.7179, 0.0045], ["Si", 0.2306, 0.5365, 0.9978], ["Si", 0.5224, 0.2149, 0.999], ["Si", 0.7418, 0.0206, 0.9994], ["Si", 0.4894, 0.7681, 0.0013], ["Si", 0.7519, 0.4665, 0.9976], ["O", 0.8151, 0.475, 0.7608], ["Zn", 0.9036, 0.4736, 0.5244], ["Ti", 0.4577, 0.5267, 0.7461], ["Zn", 0.0137, 0.9709, 0.6536], ["Ti", 0.5409, 0.7944, 0.57], ["O", 0.0408, 0.7812, 0.5347], ["O", 0.8633, 0.0586, 0.6455], ["Ti", 0.7389, 0.0327, 0.5972], ["O", 0.6347, 0.0943, 0.6428], ["Ti", 0.3131, 0.0335, 0.8068], ["O", 0.0381, 0.7425, 0.7897], ["O", 0.2264, 0.6759, 0.6991], ["Zn", 0.0431, 0.671, 0.581], ["Zn", 0.1049, 0.6522, 0.4962], ["O", 0.9396, 0.0125, 0.7671], ["O", 0.1192, 0.6317, 0.9853], ["O", 0.2666, 0.4044, 0.8263], ["O", 0.1743, 0.1716, 0.7916], ["Ti", 0.5108, 0.7951, 0.7771], ["O", 0.0739, 0.4985, 0.7865], ["Ti", 0.1444, 0.4137, 0.5994], ["O", 0.0272, 0.3133, 0.8535], ["Zn", 0.2378, 0.5781, 0.8052], ["O", 0.7323, 0.5545, 0.6408], ["Ti", 0.1198, 0.3355, 0.8098], ["O", 0.3019, 0.5144, 0.9525], ["O", 0.9784, 0.275, 0.7617], ["O", 0.6089, 0.6481, 0.7571], ["O", 0.1777, 0.9223, 0.8344], ["O", 0.7308, 0.2132, 0.7999], ["Zn", 0.3061, 0.8314, 0.7107], ["Zn", 0.4631, 0.0595, 0.6446], ["Zn", 0.958, 0.262, 0.9034], ["O", 0.8657, 0.375, 0.9827], ["O", 0.0865, 0.1245, 0.6942], ["O", 0.3292, 0.4389, 0.7314], ["O", 0.1858, 0.6574, 0.8582], ["O", 0.6755, 0.2413, 0.4714], ["Ti", 0.7621, 0.8002, 0.8404], ["O", 0.0252, 0.4954, 0.5673], ["Ti", 0.6081, 0.5626, 0.5289], ["O", 0.6239, 0.2928, 0.7226], ["O", 0.2219, 0.7773, 0.4769], ["O", 0.8664, 0.3704, 0.4445], ["Zn", 0.6719, 0.2693, 0.663], ["O", 0.3226, 0.0786, 0.8658], ["O", 0.3224, 0.2926, 0.4646], ["Ti", 0.5388, 0.1579, 0.7413], ["Zn", 0.8945, 0.4943, 0.6675], ["O", 0.4334, 0.1358, 0.787], ["Zn", 0.4616, 0.4336, 0.941], ["O", 0.9276, 0.6871, 0.6284], ["O", 0.382, 0.6526, 0.7784], ["Zn", 0.196, 0.1458, 0.5827], ["Zn", 0.3469, 0.7015, 0.5191], ["Ti", 0.9518, 0.5992, 0.7696], ["O", 0.7737, 0.1511, 0.5635], ["O", 0.5528, 0.3598, 0.6297], ["O", 0.2266, 0.9633, 0.7477], ["O", 0.5016, 0.2449, 0.5433], ["O", 0.6422, 0.6193, 0.4484], ["Zn", 0.7648, 0.0324, 0.7898], ["O", 0.412, 0.8961, 0.807], ["O", 0.0811, 0.264, 0.6112], ["Zn", 0.2648, 0.4982, 0.6798], ["O", 0.648, 0.7453, 0.8761], ["O", 0.4641, 0.533, 0.8891], ["Ti", 0.4109, 0.3192, 0.5912], ["O", 0.0414, 0.8428, 0.6926], ["O", 0.7949, 0.7872, 0.4765], ["Ti", 0.692, 0.2959, 0.8481], ["O", 0.0887, 0.5033, 0.6508], ["Zn", 0.2586, 0.0794, 0.6986], ["Zn", 0.9649, 0.216, 0.6542], ["Zn", 0.4945, 0.2498, 0.4774], ["O", 0.4932, 0.0634, 0.4768], ["Ti", 0.0863, 0.7886, 0.8486], ["Ti", 0.7712, 0.7323, 0.6178], ["Zn", 0.8002, 0.3016, 0.7445], ["O", 0.1633, 0.7468, 0.6201], ["O", 0.7997, 0.9855, 0.9502], ["O", 0.6654, 0.8616, 0.7958], ["Ti", 0.2475, 0.8863, 0.6049], ["O", 0.5652, 0.0198, 0.9043], ["O", 0.2717, 0.0084, 0.548], ["Zn", 0.6218, 0.6069, 0.9135], ["O", 0.9603, 0.6128, 0.7123], ["Ti", 0.5694, 0.5307, 0.6324], ["Zn", 0.4461, 0.1591, 0.9003], ["Zn", 0.8832, 0.8583, 0.5206], ["Zn", 0.3142, 0.634, 0.9024], ["O", 0.6628, 0.4928, 0.9565], ["Ti", 0.7256, 0.0561, 0.9026], ["O", 0.3087, 0.4368, 0.6244], ["O", 0.4807, 0.8394, 0.7231], ["O", 0.3846, 0.8837, 0.4384], ["O", 0.1379, 0.1333, 0.446], ["O", 0.9098, 0.7598, 0.9694], ["Zn", 0.4371, 0.4142, 0.8421], ["O", 0.5395, 0.4461, 0.7903], ["O", 0.5713, 0.9625, 0.5723], ["O", 0.7347, 0.8208, 0.6672], ["O", 0.9995, 0.9765, 0.4833], ["O", 0.5628, 0.7219, 0.6231], ["O", 0.6353, 0.1211, 0.9842], ["Zn", 0.6846, 0.2725, 0.5334], ["O", 0.6987, 0.6785, 0.5627], ["O", 0.9164, 0.7888, 0.8662], ["Ti", 0.697, 0.5378, 0.7931], ["O", 0.2514, 0.0239, 0.9504], ["O", 0.8097, 0.8805, 0.5817], ["Zn", 0.59, 0.7349, 0.6898], ["O", 0.512, 0.5125, 0.5717], ["O", 0.3633, 0.1741, 0.6123], ["O", 0.9992, 0.5295, 0.4763], ["O", 0.1154, 0.993, 0.6058], ["O", 0.1008, 0.8648, 0.9059], ["O", 0.7794, 0.2167, 0.8926], ["O", 0.4648, 0.2616, 0.9531], ["O", 0.7792, 0.9808, 0.8557], ["O", 0.6655, 0.0458, 0.7365], ["Zn", 0.5201, 0.8487, 0.909], ["O", 0.349, 0.8167, 0.9], ["Zn", 0.7384, 0.9907, 0.6861], ["Ti", 0.2461, 0.9459, 0.8977], ["O", 0.5054, 0.5678, 0.686], ["O", 0.2405, 0.5687, 0.5241], ["Zn", 0.9316, 0.8596, 0.924], ["O", 0.5432, 0.7299, 0.9549], ["O", 0.5208, 0.7173, 0.5166], ["O", 0.7203, 0.4585, 0.8464], ["O", 0.3834, 0.8703, 0.9906], ["O", 0.8126, 0.6631, 0.8056], ["Zn", 0.1481, 0.9241, 0.5137], ["Ti", 0.0796, 0.6892, 0.6724], ["O", 0.7362, 0.4452, 0.5296], ["O", 0.3249, 0.9361, 0.6541], ["O", 0.8429, 0.3239, 0.6775], ["O", 0.4248, 0.1299, 0.7007], ["Ti", 0.0498, 0.1332, 0.7532], ["O", 0.3702, 0.8019, 0.5725], ["O", 0.5342, 0.2754, 0.8639], ["Zn", 0.3022, 0.4214, 0.5047], ["Zn", 0.061, 0.8797, 0.7531], ["Zn", 0.446, 0.0575, 0.5372], ["O", 0.0202, 0.2128, 0.954], ["O", 0.4962, 0.4714, 0.4827], ["O", 0.2591, 0.3283, 0.5578]]}, "definitions": "The barrier for holes is the channel's valence edge less the insulator's, and that for electrons is the insulator's conduction edge less the channel's. By our own rule, the glass's valence edge passes over one filled level for every 20 anions, which in oxides usually puts it 0.2 to 0.7 eV under the highest, and with nitrogen can put it further. Its conduction edge passes over up to as many empty levels that are spread over fewer than ten atoms.", "run_times": ["r²SCAN and HSE06 on the channel's crystal in our DFT code (8 atoms): 26 s on 16 vCPUs (Intel Xeon).", "melt, quench and vibrations of the glass with PET-MAD, 6 runs (120 atoms): 2,623 to 2,769 s each on 4 vCPUs (AMD EPYC).", "r²SCAN relaxation of the glass in our DFT code, 6 runs (120 atoms): 228 to 1,535 s each on 16 vCPUs (AMD EPYC, Intel Xeon).", "levels of the glass in our DFT code, once with HSE06 and twice with dielectric-dependent PBE0, 6 runs (120 atoms): 412 to 1,030 s each on 16 vCPUs (AMD EPYC, Intel Xeon).", "melt and quench of the insulator on the channel with PET-MAD, 10 runs (236 atoms): 575 to 1,699 s each on 16 vCPUs (AMD EPYC, Intel Xeon).", "r²SCAN relaxation of the stack in our DFT code, 10 runs (236 atoms): 108 to 435 s each on 16 vCPUs (AMD EPYC, Intel Xeon)."]}